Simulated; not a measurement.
{"formula": "Sc4MgRu5", "space_group": "P4/mmm", "property": "electric field gradients and quadrupole couplings", "method": {"name": "r²SCAN", "program": "dft", "known_error": "In our tests on 74 crystals, none a known magnet or with a U, 83 quadrupole couplings lay typically 10% from the measured ones, but small ones can be far off, and in four salts with nearly degenerate d orbitals Fe's Mössbauer splittings were mostly 1.6 to 3 times too large."}, "notes": ["The gradients are for atoms at rest. Vzz is the tensor's principal value of largest size. A coupling is the size of eQVzz/h, for the isotope's tabulated quadrupole moment Q (Stone, IAEA, INDC(NDS)-0833, 2021). A site's number counts its element's sites in the structure's order.", "The gradients are those of the magnetic state, whose order, uneven filling of the orbitals or slight distortion can give a site a gradient or an asymmetry that the structure's symmetry forbids. Where it makes a site's atoms differ, the largest is given. An NQR line leaves out the hyperfine field of that order, which would split it."], "caution": "Some of these results are doubtful; see the notes after them.", "values": {"sites": {"Sc1": {"Vzz_1e21_V_per_m2": 0.12, "asymmetry": 0.0, "Vzz_axis": "along c", "isotope": "45Sc", "quadrupole_coupling_size_MHz": 0.661, "highest_NQR_line_MHz": 0.142}, "Sc2": {"Vzz_1e21_V_per_m2": 0.09, "asymmetry": 0.0, "Vzz_axis": "along c", "isotope": "45Sc", "quadrupole_coupling_size_MHz": 0.5, "highest_NQR_line_MHz": 0.107}, "Mg": {"Vzz_1e21_V_per_m2": -0.03}, "Ru1": {"Vzz_1e21_V_per_m2": -0.59, "asymmetry": 0.0, "isotope": "101Ru", "quadrupole_coupling_size_MHz": 6.53, "highest_NQR_line_MHz": 1.96}, "Ru2": {"Vzz_1e21_V_per_m2": 1.84, "asymmetry": 0.0, "isotope": "101Ru", "quadrupole_coupling_size_MHz": 20.5, "highest_NQR_line_MHz": 6.15}, "Ru3": {"Vzz_1e21_V_per_m2": null}}}, "structure": {"cell": {"a": 3.19, "c": 15.773}, "sites": [["Sc", "2g", 0, 0, 0.1958], ["Sc", "2g", 0, 0, 0.3988], ["Mg", "1a", 0, 0, 0], ["Ru", "1d", 0.5, 0.5, 0.5], ["Ru", "2h", 0.5, 0.5, 0.0977], ["Ru", "2h", 0.5, 0.5, 0.2976]], "relaxed_in": "r²SCAN", "starting_structure": "a calculated one from the Alexandria database"}, "ground_state": {"method": "r²SCAN", "program": "dft", "energy_above_hull_meV_per_atom": 82, "magnetic_order": "antiferromagnetic", "kind_of_order_is_decided_in_this_method": false}, "notes_on_the_results": {"notes": ["In 10²¹ V/m², Vzz comes out as −0.06 (asymmetry 0.00) at Ru3. That isn't given as a value, since it changes much with the k-points.", "At Sc1, a coarser mesh of k-points changes the gradient by 17%.", "At Sc2, a coarser mesh of k-points changes the gradient by 30%.", "At Mg, Ru1 and Ru2, a coarser mesh of k-points may change the gradient by up to a quarter, or by 0.04 × 10²¹ V/m² where it is small.", "At Mg the asymmetry comes out as 0.00, and 25Mg's coupling and highest NQR line as 0.13 and 0.039 MHz. Only Vzz is given as a value, and it shows only that the gradient is near zero, since in a metal so small a one may be mostly the k-mesh's noise.", "The remaining notes are on the crystal's structure and ground state.", "The magnetic order is undecided, since the lowest states are too close to rank with confidence. DFT often gives a metal weak moments that the real one lacks, so this one's may not be real."]}, "run_times": {"this_property": ["r²SCAN single point with electric field gradients, 2 runs (20 atoms, spin-polarised): 68 s (288 k-points) and 1.9 min (578 k-points) on 16 vCPUs (Intel Xeon)."]}}